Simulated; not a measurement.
{"formula": "Na4(O2)3", "space_group": "Cc", "property": "electric field gradients and quadrupole couplings", "method": {"name": "r²SCAN", "program": "dft", "known_error": "In our tests on 74 crystals, none a known magnet or with a U, 83 quadrupole couplings lay typically 10% from the measured ones, but small ones can be far off, and in four salts with nearly degenerate d orbitals Fe's Mössbauer splittings were mostly 1.6 to 3 times too large."}, "notes": ["The gradients are for atoms at rest. Vzz is the tensor's principal value of largest size. A coupling is the size of eQVzz/h, for the isotope's tabulated quadrupole moment Q (Stone, IAEA, INDC(NDS)-0833, 2021). A site's number counts its element's sites in the structure's order.", "The gradients are those of the magnetic state, whose order, uneven filling of the orbitals or slight distortion can give a site a gradient or an asymmetry that the structure's symmetry forbids. Where it makes a site's atoms differ, the largest is given. An NQR line leaves out the hyperfine field of that order, which would split it.", "The remaining notes are on the crystal's structure and ground state.", "The crystal's structure is within 0.1 Å of space group R3c.", "r²SCAN can give a metal moments that are too large, or that the real one lacks, and can choose the wrong order."], "caution": "Some of these results are doubtful; see the notes after them.", "structure": {"cell": {"a": 7.783, "b": 11.274, "c": 6.413, "beta": 123.13}, "sites": [["Na", "4a", 0, 0.0005, 0], ["Na", "4a", 0.037, 0.4456, 0.3623], ["Na", "4a", 0.1544, 0.2604, 0.7746], ["Na", "4a", 0.3161, 0.2063, 0.3817], ["O", "4a", 0.1671, 0.376, 0.0999], ["O", "4a", 0.2751, 0.0049, 0.4452], ["O", "4a", 0.3546, 0.104, 0.0572], ["O", "4a", 0.3581, 0.365, 0.6666], ["O", "4a", 0.3708, 0.3606, 0.1742], ["O", "4a", 0.483, 0.2707, 0.8084]], "relaxed_in": "r²SCAN", "starting_structure": "a calculated one, made by putting other elements into a structure from the Materials Project or the Crystallography Open Database and relaxing it with the learned potential PET-OMat"}, "values": {"sites": {"Na1": {"Vzz_1e21_V_per_m2": -1.3, "asymmetry": 0.1, "Vzz_axis": "along c", "isotope": "23Na", "quadrupole_coupling_size_MHz": 3.27, "highest_NQR_line_MHz": 1.64}, "Na2": {"Vzz_1e21_V_per_m2": 0.66, "asymmetry": 0.86, "Vzz_axis": "at 64° to its shortest bond (to O)", "isotope": "23Na", "quadrupole_coupling_size_MHz": 1.65, "highest_NQR_line_MHz": 0.924}, "Na3": {"Vzz_1e21_V_per_m2": 0.66, "asymmetry": 0.7, "Vzz_axis": "at 67° to its shortest bond (to O)", "isotope": "23Na", "quadrupole_coupling_size_MHz": 1.66, "highest_NQR_line_MHz": 0.894}, "Na4": {"Vzz_1e21_V_per_m2": 0.66, "asymmetry": 0.84, "Vzz_axis": "at 65° to its shortest bond (to O)", "isotope": "23Na", "quadrupole_coupling_size_MHz": 1.65, "highest_NQR_line_MHz": 0.919}, "O1": {"Vzz_1e21_V_per_m2": 25.2, "asymmetry": 0.5, "isotope": "17O", "quadrupole_coupling_size_MHz": 15.6, "highest_NQR_line_MHz": 4.48}, "O2": {"Vzz_1e21_V_per_m2": 26.3, "asymmetry": 0.56, "isotope": "17O", "quadrupole_coupling_size_MHz": 16.3, "highest_NQR_line_MHz": 4.62}, "O3": {"Vzz_1e21_V_per_m2": 24.9, "asymmetry": 0.61, "isotope": "17O", "quadrupole_coupling_size_MHz": 15.4, "highest_NQR_line_MHz": 4.36}, "O4": {"Vzz_1e21_V_per_m2": 26.6, "asymmetry": 0.46, "isotope": "17O", "quadrupole_coupling_size_MHz": 16.4, "highest_NQR_line_MHz": 4.75}, "O5": {"Vzz_1e21_V_per_m2": 26.7, "asymmetry": 0.47, "isotope": "17O", "quadrupole_coupling_size_MHz": 16.5, "highest_NQR_line_MHz": 4.76}, "O6": {"Vzz_1e21_V_per_m2": 25.1, "asymmetry": 0.51, "isotope": "17O", "quadrupole_coupling_size_MHz": 15.5, "highest_NQR_line_MHz": 4.45}}}, "ground_state": {"method": "r²SCAN", "program": "dft", "energy_above_hull_meV_per_atom": 5, "magnetic_order": "ferromagnetic", "kind_of_order_is_decided_in_this_method": false}, "notes_on_the_results": {"notes": ["At O1, O2, O3, O4, O5 and O6, a coarser mesh of k-points may change the gradient by up to a quarter, or by 0.04 × 10²¹ V/m² where it is small.", "Where the asymmetry is near 1, Vzz's sign and axis say little.", "The remaining notes are on the crystal's structure and ground state.", "The crystal's relaxation began in space group I-43d with 20 atoms in the primitive cell, and didn't keep that symmetry.", "The magnetic order is undecided, since the lowest states are too close to rank with confidence.", "The crystal's O₂ or O₃ groups have unpaired electrons, which r²SCAN spreads into a band. The superoxides of K, Rb and Cs are really insulators (Kováčik et al., 2012, arXiv:1206.1423), and this crystal may well be one too."]}, "run_times": {"this_property": ["r²SCAN single point with electric field gradients, 2 runs (40 atoms, spin-polarised): 2.2 min (126 k-points) and 6.9 min (224 k-points) on 16 vCPUs (Intel Xeon)."]}}